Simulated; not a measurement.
{"conductor": "NbP (TaAs type)", "space_group": "I4_1md (109)", "shape": "a free-standing wire along [100]", "atoms_in_the_bare_cut's_repeat": "Nb35P35", "nominal_diameter_nm_at_r²SCAN's_lattice": 2.07, "series": ["The wires of NbP (TaAs type) along [100]"], "about": "The ballistic conductance counts the channels that are open along the current, with the atoms at rest. It's the most that this perfect periodic structure could pass, with ideal contacts, and isn't a resistivity: a real line conducts far less once it's longer than a mean free path, and roughness can scatter its surface's states most.", "method": "Plane-wave PAW DFT in VASP, in r²SCAN, PBEsol and RPBE, at 450 eV, with the datasets P and Nb_pv, about 11 Å of vacuum and no dipole correction. The structure is r²SCAN's, and in PBEsol and RPBE it's scaled evenly to that method's own bulk volume, without being relaxed again. The self-consistent run, which gives the work function, has a Gaussian smearing of 0.06 eV, and k-points that span 60 Å or more. In its fixed potential we took the bands and their slopes at 24 k-points in r²SCAN. Our own script then continued each level linearly across its cell of that mesh, found the chemical potential at 300 K, and averaged the number of open channels over the electrons' energies. The bulk's values are calculated likewise, along the same direction, with our tests' finer mesh and shorter step, which may still leave them a few per cent too high. The nominal diameter and cross-section are those of a cylinder that holds the conductor's atoms at the bulk's mean volume for an atom. The excess energy is at 0 K, over as much of the bulk crystal as its atoms make. 1 fΩ m² is 10⁻¹⁵ Ω m², and one quantum is 77.5 µS.", "structure_found_by": "Of the round cuts of about this diameter through the crystal, we took the one that breaks the fewest bonds for its girth and keeps near the formula, by a count of bonds and not by DFT. It keeps r²SCAN's bulk lattice along its axis, in the shortest repeat. PBEsol relaxed all its atoms, both as cut and from a shaken start with no symmetry. The shaken one ended no lower, to within 17 meV, so r²SCAN then relaxed the other. Longer repeats and other packings weren't searched, so it needn't be the lowest form, and a real wire might reconstruct or break up. r²SCAN's relaxation has 0.1 eV of smearing, and k-points that span 40 Å or more. With those it also tried a start with parallel moments and one with mixed signs. The cell is 0.375 eV lower with moments, so it was relaxed again with them, and the other methods start from those. Each method's final run also started from larger moments, whose state is taken, with no further relaxation, if it's over 3 meV lower. Another magnetic order may be lower still.", "tests": "Our sums gave free electrons' exact conductance within 1% in one, two and three dimensions, but they can miscount at a node or a small gap, usually upwards, unless the mesh there is very fine. Several metals' bulk conductances are within about 1% of those that a second code, our DFT code, gave by another method, and CoSi's and CuAl2's within 3%. A finer mesh moved most tested bulks' by at most about 1%. In six wires, of Cu, Ru, Mo, NiAl, CoSi and NbAs, a cutoff of 600 eV, 5 Å more vacuum or denser k-points in the self-consistent run moved r²SCAN's conductance by at most 1.3%, its excess energy by 0.2% and its work function by 0.09 eV (2%). Two other settings matter more. ", "lab_check": "The conductance hasn't been checked against measurements. The work functions missed our check, on 24 clean faces of ten elements, in films of 1.5 nm or more, against Derry, Kern and Worth's recommended values (as arXiv:1902.07811 quotes them). On average r²SCAN's were 0.28 eV (5.9%) off, PBEsol's 0.20 eV (4.2%) and RPBE's 0.41 eV (8.7%), mostly too low, where our mark was 5%. Their changes between faces were 38 to 43% off, against a mark of 35%, though about 89% had the right sign.", "doubts": ["Some of these results are doubtful; see the notes after them."], "results": {"r²SCAN": {"ballistic_conductance_along": {"[100]": {"in_quanta_of_2e2_over_h": 8.63, "per_area_of_the_cross_section_per_fOhm_m2": 0.199, "the_bulk's_per_fOhm_m2": 0.0568, "over_the_bulk's": 3.5, "percent_in_the_up_spin": 50, "conductivity_over_the_bulk's_if_all_states_had_one_lifetime": 1.28}}, "density_of_states_at_the_chemical_potential_per_eV_and_atom_of_the_conductor": 0.362, "the_bulk's_density_of_states": 0.0444, "work_function_eV": 4.1, "excess_energy_eV_per_atom": 0.457, "excess_energy_per_nominal_surface_J_m2": 2.35, "moments_in_the_atoms'_spheres_muB": {"least": -0.58, "most": 1.22, "sum": 2.56}}, "PBEsol": {"lengths_scaled_by": 0.9912, "ballistic_conductance_along": {"[100]": {"in_quanta_of_2e2_over_h": 11.4, "per_area_of_the_cross_section_per_fOhm_m2": 0.267, "the_bulk's_per_fOhm_m2": 0.0604, "over_the_bulk's": 4.42, "percent_in_the_up_spin": 54, "conductivity_over_the_bulk's_if_all_states_had_one_lifetime": 1.38}}, "density_of_states_at_the_chemical_potential_per_eV_and_atom_of_the_conductor": 0.578, "the_bulk's_density_of_states": 0.0478, "work_function_eV": 4.09, "excess_energy_eV_per_atom": 0.49, "excess_energy_per_nominal_surface_J_m2": 2.57, "moments_in_the_atoms'_spheres_muB": {"least": -0.28, "most": 0.42, "sum": 0.99}}, "RPBE": {"lengths_scaled_by": 1.0047, "ballistic_conductance_along": {"[100]": {"in_quanta_of_2e2_over_h": 9.81, "per_area_of_the_cross_section_per_fOhm_m2": 0.224, "the_bulk's_per_fOhm_m2": 0.0584, "over_the_bulk's": 3.84, "percent_in_the_up_spin": 51, "conductivity_over_the_bulk's_if_all_states_had_one_lifetime": 1.32}}, "density_of_states_at_the_chemical_potential_per_eV_and_atom_of_the_conductor": 0.502, "the_bulk's_density_of_states": 0.0503, "work_function_eV": 3.91, "excess_energy_eV_per_atom": 0.403, "excess_energy_per_nominal_surface_J_m2": 2.05, "moments_in_the_atoms'_spheres_muB": {"least": -0.4, "most": 0.96, "sum": 1.76}}}, "agreement_on_the_conductance_per_area": {"[100]": {"range_across_methods_as_percent_of_their_mean": 30, "it_is": "above the bulk's in every method"}}, "inside_the_wire": {"about": "In r²SCAN. The shares of the conductance along [100] weigh each state by its projections on the atoms' spheres, which favour d orbitals.", "a_bond_joins_atoms_of_the_ideal_cut_within_A": 3.06, "percent_of_the_bulk's_bonds_lost": 11, "mean_change_in_a_bond's_length_percent": -0.5, "widest_distance_across_between_nuclei_A": 19.6, "percent_of_atoms_that_lost_a_bond": 33, "percent_of_the_conductance_on_those": 57}, "structure_in_r²SCAN": {"repeat_A": [[3.3501, 0.0, 0.0]], "currents'_directions": {"[100]": [1.0, 0.0, 0.0]}, "atoms_A": [["P", 0.0, 8.26, 12.981], ["Nb", 1.675, 6.583, 13.921], ["P", 1.675, 8.266, 15.838], ["Nb", 1.675, 9.93, 13.918], ["Nb", 1.675, 8.274, 11.071], ["Nb", 0.0, 6.581, 16.785], ["P", 0.0, 4.902, 12.979], ["Nb", 0.0, 9.939, 16.781], ["P", 1.675, 4.919, 15.825], ["P", 0.0, 11.62, 12.98], ["P", 0.0, 6.608, 10.119], ["P", 1.675, 11.604, 15.814], ["Nb", 1.675, 4.924, 11.07], ["P", 0.0, 9.953, 10.128], ["Nb", 1.675, 11.634, 11.075], ["Nb", 1.675, 3.207, 13.909], ["P", 1.675, 6.621, 18.702], ["P", 1.675, 9.958, 18.7], ["Nb", 1.675, 13.298, 13.908], ["Nb", 0.0, 3.236, 16.764], ["Nb", 0.0, 8.288, 8.2], ["Nb", 0.0, 8.293, 19.656], ["Nb", 0.0, 13.265, 16.756], ["P", 0.0, 3.259, 10.132], ["P", 0.0, 1.561, 12.952], ["Nb", 0.0, 4.945, 8.2], ["Nb", 0.0, 4.933, 19.677], ["P", 0.0, 13.325, 10.146], ["P", 1.675, 1.534, 15.84], ["P", 1.675, 3.321, 18.642], ["Nb", 0.0, 11.634, 8.214], ["Nb", 0.0, 11.659, 19.665], ["P", 1.675, 6.617, 7.244], ["P", 1.675, 9.959, 7.245], ["Nb", 1.675, 1.508, 11.011], ["P", 0.0, 15.035, 13.011], ["P", 1.675, 13.273, 18.642], ["P", 1.675, 14.916, 15.846], ["Nb", 1.675, 15.037, 11.039], ["P", 0.0, 6.585, 21.624], ["P", 0.0, 10.02, 21.622], ["Nb", 1.675, -0.167, 13.935], ["P", 1.675, 3.249, 7.238], ["P", 1.675, 13.326, 7.281], ["Nb", 0.0, -0.165, 16.8], ["Nb", 1.675, 8.3, 22.324], ["Nb", 0.0, 1.666, 19.531], ["Nb", 0.0, 1.734, 8.237], ["Nb", 1.675, 16.554, 14.099], ["Nb", 0.0, 6.627, 5.32], ["Nb", 0.0, 9.947, 5.325], ["P", 0.0, -0.152, 9.847], ["P", 0.0, 3.183, 21.549], ["Nb", 0.0, 14.944, 19.45], ["Nb", 0.0, 14.913, 8.295], ["Nb", 0.0, 16.528, 16.682], ["Nb", 1.675, 4.85, 22.301], ["P", 0.0, 13.444, 21.51], ["Nb", 1.675, 11.771, 22.274], ["P", 1.675, 0.025, 18.79], ["P", 0.0, 16.64, 9.929], ["P", 1.675, 8.291, 4.382], ["Nb", 0.0, 3.428, 5.403], ["P", 0.0, -1.787, 12.898], ["P", 1.675, 16.596, 18.59], ["P", 1.675, -1.743, 15.794], ["P", 1.675, 4.907, 4.381], ["Nb", 0.0, 13.13, 5.43], ["Nb", 1.675, -1.498, 11.151], ["P", 1.675, 11.675, 4.389]], "their_moments_muB": [0.0, 0.0, 0.0, 0.01, -0.01, 0.05, 0.0, 0.04, 0.0, 0.0, 0.0, 0.0, 0.02, 0.0, 0.03, 0.01, 0.0, 0.0, 0.01, 0.01, -0.02, 0.02, -0.01, 0.0, -0.01, -0.02, 0.0, 0.0, 0.0, 0.0, 0.02, -0.02, 0.0, 0.0, 0.08, 0.01, 0.0, 0.01, -0.02, -0.04, -0.04, 0.03, 0.0, -0.02, 0.0, 1.2, 0.0, -0.49, -0.56, 0.05, 0.06, 0.02, -0.02, 0.18, -0.24, 0.12, 0.46, -0.02, 0.56, 0.0, 0.03, -0.01, 0.66, 0.03, -0.02, 0.01, -0.04, 0.82, -0.52, -0.05]}, "notes_on_the_results": {"doubts": ["It has moments in r²SCAN, unlike the bulk in these runs. r²SCAN tends to overestimate a metal's moments, so they may be too large or spurious.", "The methods differ by over half on the largest moment, which is part of their spread."]}, "run_times": ["r²SCAN relaxation of a bulk crystal, in VASP, 2 runs (4 atoms): 45 to 303 s each on 16 vCPUs (AMD EPYC, Intel Xeon).", "r²SCAN bands of a bulk crystal, in VASP (4 atoms): 7,764 s on 32 vCPUs (AMD EPYC).", "PBEsol relaxation of a bulk crystal, in VASP, 2 runs (4 atoms): 20 to 93 s each on 16 vCPUs (AMD EPYC).", "PBEsol bands of a bulk crystal, in VASP (4 atoms): 2,304 s on 32 vCPUs (AMD EPYC).", "RPBE relaxation of a bulk crystal, in VASP, 2 runs (4 atoms): 23 to 115 s each on 16 vCPUs (AMD EPYC).", "RPBE bands of a bulk crystal, in VASP (4 atoms): 3,705 s on 32 vCPUs (AMD EPYC).", "PBEsol relaxation of a wire, in VASP, 2 runs (70 atoms): 13,222 to 26,807 s each on 32 vCPUs (AMD EPYC, Intel Xeon).", "r²SCAN relaxation of a wire, in VASP, 2 runs (70 atoms): 18,145 to 21,294 s each on 32 vCPUs (AMD EPYC, Intel Xeon).", "r²SCAN single point of a wire, in VASP, 3 runs (70 atoms): 7,560 to 15,316 s each on 32 vCPUs (AMD EPYC).", "r²SCAN relaxation of a wire, in VASP, which ended unfinished (70 atoms): 26,080 s on 32 vCPUs (Intel Xeon).", "single point or bands in VASP, with no result as it passed its time limit: 60,004 s on 32 vCPUs (Intel Xeon).", "r²SCAN bands of a wire, in VASP (70 atoms): 32,895 s on 32 vCPUs (AMD EPYC).", "r²SCAN single point of a bulk crystal, in VASP (4 atoms): 280 s on 16 vCPUs (AMD EPYC).", "PBEsol bands of a wire, in VASP (70 atoms): 14,948 s on 32 vCPUs (Intel Xeon).", "PBEsol single point of a wire, in VASP (70 atoms): 9,674 s on 32 vCPUs (Intel Xeon).", "PBEsol single point of a bulk crystal, in VASP (4 atoms): 90 s on 16 vCPUs (AMD EPYC).", "RPBE bands of a wire, in VASP (70 atoms): 13,617 s on 32 vCPUs (AMD EPYC).", "RPBE single point of a wire, in VASP (70 atoms): 6,036 s on 32 vCPUs (AMD EPYC).", "RPBE single point of a bulk crystal, in VASP (4 atoms): 75 s on 16 vCPUs (Intel Xeon)."]}